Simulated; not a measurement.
{"formula": "Pd2AlSn", "space_group": "P4/mmm", "property": "orbital make-up of the electronic states", "method": {"name": "r²SCAN, with Löwdin's projections of the states", "program": "our DFT code", "known_error": "In our tests on 61 crystals, our DFT code and VASP agreed within 0.05 eV on a centre and 1 point on a share nine times in ten, but another choice of orbitals often changes a share by 10 to 60% of itself, and typically moves a centre by 0.1 eV, or by 0.3 for an early metal's d and 0.7 for a metal's p."}, "notes": ["Our DFT code projects the states on free atoms' orbitals, made orthogonal by Löwdin's method, and our own script averages over energy, so counts and shares are approximate.", "A shell's centre is the mean energy of the middle 80% of its filled states, over all its element's atoms, and its marks are the means around their 10% and 90% points. Its count includes its share of the bonds, so a formally empty shell has one too.", "Energies are from the Fermi level, and states are counted down to −12 eV, or −17 for Al 3p, Sn 5s and Sn 5p. A shell may have gaps between its marks, so its centre is a mean and needn't be a level. Weight in a distant band can pull a mark far out, and the centre too.", "Densities of states are of both spins, and are converged to about 5%, except beside narrow peaks and in dips. Those at the Fermi level are averaged over about 0.1 eV, so beside a steep edge they take in its tail.", "The rest of the states lies in shells that aren't named, such as most elements' outer s, or in no orbital, as between the atoms. Most metals' empty p shells aren't projected on, so their neighbours' counts and shares take in part of that weight.", "These states are calculated without spin–orbit coupling, which would split Sn 5p."], "structure": {"cell": {"a": 3.113, "c": 6.751}, "sites": [["Pd", "2g", 0, 0, 0.212], ["Al", "1c", 0.5, 0.5, 0], ["Sn", "1d", 0.5, 0.5, 0.5]], "relaxed_in": "r²SCAN", "starting_structure": "a calculated one from the Alexandria database"}, "values": {"filled_shells": {"Pd 4d": {"electrons_per_atom": 9.4, "centre_eV": -3.73, "lower_mark_eV": -5.6, "upper_mark_eV": -2.0}, "Al 3p": {"electrons_per_atom": 2.1, "centre_eV": -4.35, "lower_mark_eV": -7.9, "upper_mark_eV": -0.9}, "Sn 5s": {"electrons_per_atom": 1.4, "centre_eV": -7.49, "lower_mark_eV": -10.8, "upper_mark_eV": -1.1}, "Sn 5p": {"electrons_per_atom": 2.6, "centre_eV": -4.11, "lower_mark_eV": -8.3, "upper_mark_eV": -0.8}}, "states_at_the_fermi_level_per_eV_per_atom": 0.25, "mean_states_per_eV_per_atom_in_ranges_from_the_fermi_level": {"−1.5 to 0 eV": 0.43, "−0.3 to 0 eV": 0.27, "0 to 0.3 eV": 0.23, "0 to 1.5 eV": 0.3}, "shares_at_the_fermi_level_percent": {"Sn 5p": 30, "Pd 4d": 25, "Al 3p": 18, "Sn 5s": 12, "the rest": 15}, "states_at_the_fermi_level_per_eV_per_atom_of_its_element": {"Pd 4d": 0.12, "Al 3p": 0.18, "Sn 5s": 0.12, "Sn 5p": 0.3}}, "ground_state": {"method": "r²SCAN", "program": "our DFT code", "energy_above_hull_meV_per_atom": 112, "magnetic_order": "none"}, "notes_on_the_results": {"notes": ["Within 1.5 eV of the Fermi level the density of states, per eV and atom and averaged over about 0.1 eV, is highest (0.75) at −1.10 eV. It stays above half of that from −1.68 to −0.68 eV, which reaches beyond those 1.5 eV. Within 1.5 eV of the Fermi level it is lowest (0.19) at +0.30 eV."]}, "run_times": {"this_property": ["Our DFT code, r²SCAN single point with density of states (4 atoms, 726 k-points, 4,410-point k-mesh for the density of states): 43 s on 4 vCPUs (Intel Xeon)."]}}